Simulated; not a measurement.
{"formula": "BaMgMo2O8", "space_group": "P-3m1", "property": "spin–orbit splittings at the band edges", "method": {"name": "r²SCAN with spin–orbit coupling", "program": "dft", "known_error": "In our tests on 11 semiconductors with no atom heavier than tellurium, r²SCAN's split-off energies were typically 5% under the measured ones (in Carrier and Wei, arXiv:cond-mat/0403409), while its gaps are usually too narrow, and its spin splittings have had only one test against measurement (Sakano et al., arXiv:1205.3005)."}, "notes": ["The bands, and so the gap, were made self-consistent with spin–orbit coupling, with no atom moved.", "The crystal has an inversion, which with time reversal keeps every level twofold, so no band's spins are split.", "Coordinates of k are in the reciprocal axes of the conventional cell.", "The remaining notes are on the crystal's structure and ground state.", "In a wide-gap oxide of Ti, V, Nb, Ta, Mo or W, the gap in r²SCAN is typically 0 to 15% below the measured edge of absorption, by our tests."], "structure": {"cell": {"a": 5.715, "c": 7.141}, "sites": [["Ba", "1a", 0, 0, 0], ["Mg", "1b", 0, 0, 0.5], ["Mo", "2d", "1/3", "2/3", 0.247], ["O", "2d", "1/3", "2/3", 0.0018], ["O", "6i", 0.1626, 0.8374, 0.3199]], "relaxed_in": "r²SCAN", "starting_structure": "a calculated one from the Alexandria database"}, "values": {"r²SCAN_gap_without_the_coupling_eV": 4.62, "r²SCAN_gap_with_the_coupling_eV": 4.62, "valence_top_at": "Γ", "conduction_bottom_at": "near k = (0, 0.38, 0.29)", "valence_spin_splitting_meV": 0, "valence_spin_splitting_coefficient_α_eV_Å": 0, "conduction_spin_splitting_meV": 0, "conduction_spin_splitting_coefficient_α_eV_Å": 0}, "ground_state": {"method": "r²SCAN", "program": "dft", "energy_above_hull_meV_per_atom": 19, "magnetic_order": "none"}, "notes_on_the_results": {"notes": ["Without the coupling, neither edge is a threefold level that lies clear of the other bands, so no split-off energy is given."]}, "run_times": {"this_property": ["r²SCAN+SOC single point with band energies (12 atoms, 4×4×4 k-mesh, with a search for the band edges over many further k-points): 9 s on 16 vCPUs (AMD EPYC)."]}}